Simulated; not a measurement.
{"formula": "Ca2ScRh7As3", "space_group": "I-4m2", "property": "optical response and colour of a metal", "method": {"name": "r²SCAN", "program": "dft", "known_error": "In our tests on 21 metals, its reflectance near 633 nm missed the measured one by 4 percentage points in the median, but by 19 to 28 in copper, TiN and AuAl₂, and in an earlier test by 38 in VN."}, "notes": ["The spectrum is that of independent particles, without local fields or spin–orbit coupling. The free electrons' damping isn't calculated, but taken as 0.1 eV. The transitions between bands are smeared by 0.1 eV, and their lifetimes, which would smooth peaks and dips, are left out.", "A reflectance is a flat surface's at normal incidence, and the colour is that of its mirror reflection in daylight. They and ε are means over polarisations. The film is free-standing and has that mean ε, and the sunlight is AM1.5G. The sphere is far smaller than the wavelength, and a value for a range is a mean over photon energy.", "The lowest plasmon is taken as the first energy at which ε₁ rises through zero with an ε₂ under 2, or under 5 if that zero is sharp. The strongest peak of energy loss can lie far higher. Over 8 eV ε₁ often grazes zero, so the plasmon can be many eV wide, and another zero could have counted. Its energy hasn't been tested against measurement."], "values": {"unscreened_plasma_energy_of_free_electrons_eV": 3.27, "least_unscreened_plasma_energy_over_polarisations_eV": 2.55, "polarisation_of_plasmon_and_onset": "across c", "lowest_plasmon_eV": 13.01, "interband_onset_eV": null, "reflectance_percent": {"450 nm": 54, "550 nm": 52, "633 nm": 59, "650 nm": 59}, "permittivity_at_633_nm": {"ε1": -4.9, "ε2": 18}, "interband_ε2": {"0.5 eV": 83, "0.75 eV": 50, "1 eV": 35, "1.25 eV": 31, "1.5 eV": 29, "2 eV": 17, "3 eV": 11, "5 eV": 6.1}, "plasmonic_quality_−ε1/ε2_at_633_nm": 0.27, "colour_CIELAB": {"L*": 79, "a*": 3, "b*": 1, "C*": 3}, "sunlight_absorbed_by_an_opaque_piece_percent": 39, "daylight_through_a_10_nm_film_percent": 27, "width_of_hyperbolic_range_eV": 0.0, "absorption_of_a_small_sphere_in_water_um2_per_um3": {"400 to 700 nm": 19, "700 to 1350 nm": 4.7}, "mean_interband_ε2_from_800_to_2500_nm": 42}, "structure": {"cell": {"a": 4.058, "c": 27.305}, "sites": [["Ca", "4e", 0, 0, 0.1603], ["Sc", "2a", 0, 0, 0], ["Rh", "2b", 0, 0, 0.5], ["Rh", "4e", 0, 0, 0.2915], ["Rh", "4f", 0, 0.5, 0.0696], ["Rh", "4f", 0, 0.5, 0.5692], ["As", "2c", 0, 0.5, 0.25], ["As", "4e", 0, 0, 0.3806]], "relaxed_in": "r²SCAN", "starting_structure": "a calculated one, made by putting other elements into a structure from the Materials Project or the Crystallography Open Database and relaxing it with the learned potential PET-OMat"}, "ground_state": {"method": "r²SCAN", "program": "dft", "energy_above_hull_meV_per_atom": 35, "magnetic_order": "none"}, "notes_on_the_results": {"notes": ["The free electrons' plasma energy is 3.27 eV (3.6 across c and 2.6 along c). The plasmon is given for light polarised across c, where the crystal conducts best. That polarisation's ε₁ first rises through zero at 3.86 eV, but with an ε₂ of 8.5 that is too damped to count as a plasmon. The lowest zero that is sharp, or has little loss, is the plasmon at 13.01 eV.", "For light polarised across c, the ε₂ of the transitions between bands is already over 1 at 0.3 eV, the lowest energy that is looked at, so no onset is given. A clear window, in which it stays under 1 just above the plasmon, is looked for only where the plasmon lies under 5 eV.", "At 633 nm, depending on the polarisation, it reflects 60% across c and 55% along c, a contrast of 5 points.", "The absorption of a small sphere of it in water has no strong, clear peak between 0.5 and 5 eV, but rises to 75 μm² per μm³ by 5 eV. The sphere's plasmon needs ε₁ near −3.5 and a small ε₂.", "From 7.34 eV to 8 eV, the highest that is looked at, ε₁ is negative for one polarisation and positive for another, and that is the widest of several such stretches. But to count as hyperbolic it has to be larger in size than ε₂ in both, and no such range is 0.05 eV wide. Within that stretch it comes nearest at 7.99 eV, where ε is 0.16 + 3.6i across c and −0.75 + 3.6i along c."]}, "run_times": {"this_property": ["r²SCAN single point with independent-particle optics (13 atoms, 256 k-points, 128-point k-mesh for the optics, 217 bands, k·p interpolation between the k-points): 3.2 min on 4 vCPUs (AMD EPYC)."]}}